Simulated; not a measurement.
{"formula": "C8H14N4O4S2Zn", "space_group": "C2/c", "property": "effective masses", "method": {"name": "r²SCAN+rVV10 without spin–orbit coupling or phonons, as the bare bands' conductivity masses, averaged over each edge's carriers at 300 K", "program": "The DFT code and BoltzTraP2 26.3.1"}, "notes": ["A carrier's mass is the harmonic mean over directions.", "The distance to the next band is the least at one k-point, among the states within 0.1 eV of the edge.", "A density-of-states mass gives the effective density of states at 300 K, and can lie under the conductivity mass where a band isn't parabolic.", "Values are capped at 50 mₑ. A heavier mass is only rough, and the interpolation's noise can make it far too light.", "Coordinates of k are in the reciprocal axes of the conventional cell.", "The remaining notes are on the crystal's structure and ground state.", "The gap in r²SCAN+rVV10 is typically 20 to 30% too narrow, by our tests."], "caution": "Some of these results are doubtful; see the notes after them.", "values": {"electron_mass_mₑ": 22, "electron_masses_by_direction_mₑ": {"at 10° from the normal to the bc plane": 14, "along b": 24, "at 10° from c": "over 50"}, "electron_density_of_states_mass_mₑ": 11, "effective_density_of_conduction_states_at_300_K_per_cm3": 9e+20, "conduction_bottom_at": "Γ", "distance_to_the_next_conduction_band_eV": 0.0, "hole_mass_mₑ": 6.2, "hole_masses_by_direction_mₑ": {"along b": 3.8, "at 4° from c": 6.6, "at 4° from the normal to the bc plane": 15}, "hole_density_of_states_mass_mₑ": 7.0, "effective_density_of_valence_states_at_300_K_per_cm3": 4.6e+20, "valence_top_at": "near k = (0.65, 0, 0.29)", "distance_to_the_next_valence_band_eV": 0.0}, "structure": {"cell": {"a": 14.661, "b": 8.935, "c": 11.747, "beta": 113.98}, "sites": [["Zn", "4e", 0, 0.0358, 0.25], ["C", "8f", 0.0315, 0.2736, 0.4659], ["C", "8f", 0.1087, 0.3913, 0.6716], ["C", "8f", 0.1843, 0.0719, 0.9115], ["C", "8f", 0.2396, 0.32, 0.01], ["O", "8f", 0.0957, 0.1212, 0.8473], ["O", "8f", 0.209, 0.0611, 0.4105], ["N", "8f", 0.0334, 0.3002, 0.578], ["N", "8f", 0.1004, 0.3331, 0.4333], ["H", "8f", 0.016, 0.2414, 0.8981], ["H", "8f", 0.0849, 0.4113, 0.7467], ["H", "8f", 0.1011, 0.2972, 0.3517], ["H", "8f", 0.1165, 0.4988, 0.6322], ["H", "8f", 0.1677, 0.3717, 0.4983], ["H", "8f", 0.1815, 0.3358, 0.7099], ["H", "8f", 0.1639, 0.3623, 0.9663], ["S", "8f", 0.0684, 0.1712, 0.1376]], "relaxed_in": "r²SCAN+rVV10", "starting_structure": "a measured one from the Crystallography Open Database"}, "ground_state": {"method": "r²SCAN+rVV10", "program": "dft", "energy_above_hull_meV_per_atom": 155, "magnetic_order": "none"}, "notes_on_the_results": {"notes": ["Electrons, whose edge lies at Γ: 13.8 mₑ at 10° from the normal to the bc plane, 24.2 along b and 50 at 10° from c, with a harmonic mean of 22.4. Their density-of-states mass, with all bands and valleys, is 10.9 mₑ. At the edge's own wavevector, the next band lies 0.07 eV higher. Among the states within 0.1 eV of the edge, that vertical distance falls to zero.", "The remaining notes are on the crystal's structure and ground state.", "Its volume ends 7% smaller than in the measured structure from which it began. The calculation leaves out thermal and zero-point expansion."], "on_the_method": {"known_error": "We have no test on bands as narrow as its electrons' and holes', whose masses depend strongly on the functional, and whose real carriers often hop as small polarons."}}, "run_times": {"this_property": ["r²SCAN+rVV10 single point with band energies, 6 runs (66 atoms, 15 k-points): from 5 s (bands at 1 k-point) to 66 s (bands at 320 k-points) on 16 vCPUs (AMD EPYC), summing to 3.5 min.", "BoltzTraP2, band interpolation and Boltzmann transport (66 atoms, 7 bands, 289 irreducible k-points): 4 s on 4 vCPUs (Intel Xeon).", "Together these used 57 vCPU-minutes."]}}